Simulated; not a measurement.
{"formula": "MgPd6Pt2", "space_group": "P4_2/mnm", "property": "Bader charges", "method": {"name": "r²SCAN, with Bader's analysis of the density", "program": "our DFT code", "known_error": "In our tests on over 100 crystals, our DFT code's and VASP's mean charges of an element differed by 0.01 e in the median, and by about 0.3 e at most, in perchlorates, where our DFT code's match a calculation with all the electrons."}, "notes": ["Sites are numbered by element in the order of the structure's list, and are given only where an element's atoms differ by 0.05 e or more.", "A Bader charge is not an oxidation state: in a salt it's usually smaller, and in an alloy it also counts how the atoms share the space.", "Our own script averages the atoms' charges, and gives any maximum of the density on a bond between two like atoms of a non-metal or metalloid to those atoms.", "Electrons between the atoms, as in an electride, count as an atom's unless the density has a maximum there.", "The values leave out spin–orbit coupling."], "values": {"mean_charges_e": {"Mg": 1.64, "Pd": -0.11, "Pt": -0.49}, "charges_of_unlike_sites_e": {"Pd1": -0.17, "Pd2": -0.08}, "mean_basin_volumes_Å3": {"Mg": 5.1, "Pd": 15.5, "Pt": 18.4}}, "structure": {"cell": {"a": 8.299, "c": 3.929}, "sites": [["Mg", "2a", 0, 0, 0], ["Pd", "4f", 0.3376, 0.3376, 0], ["Pd", "8i", 0.0039, 0.3315, 0], ["Pt", "4g", 0.3315, 0.6685, 0]], "relaxed_in": "r²SCAN", "starting_structure": "a calculated one from the Alexandria database"}, "ground_state": {"method": "r²SCAN", "program": "our DFT code", "energy_above_hull_meV_per_atom": 16, "magnetic_order": "none"}, "run_times": {"this_property": ["Our DFT code, r²SCAN single point with Bader charges (18 atoms, 350 k-points): 14 s on 16 vCPUs (AMD EPYC)."]}}